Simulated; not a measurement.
{"formula": "NbRu3", "space_group": "I4/mmm", "property": "Mössbauer parameters", "of": {"nucleus": "99Ru"}, "method": {"name": "r²SCAN", "program": "dft", "known_error": "In our tests its isomer shifts missed 11 measured ones by 0.06 mm/s on average, of a range of 1.9."}, "notes": ["The parameters are for atoms at rest. Velocities are for the γ ray of 89.4 keV. The coupling is eQVzz, for the excited level's tabulated quadrupole moment Q of +231 mb (Stone, IAEA, INDC(NDS)-0833, 2021). A site's number counts its element's sites in the structure's order.", "The isomer shift is against Ru metal, from the density at the nucleus by a straight line that is fitted to the measured shifts of 11 sites. Four of those are complex ions, which we calculated in salts of our own choice. We haven't compared this nucleus's calculated couplings with measured ones."], "caution": "The crystal's structure or ground state is in some doubt; see the notes after the results.", "values": {"sites": {"Ru1": {"isomer_shift_mm_per_s": 0.02, "quadrupole_coupling_mm_per_s": -0.27, "Vzz_1e21_V_per_m2": -3.53, "asymmetry": 0, "Vzz_axis": "along c"}, "Ru2": {"isomer_shift_mm_per_s": 0.03, "quadrupole_coupling_mm_per_s": 0.11, "Vzz_1e21_V_per_m2": 1.45, "asymmetry": 0, "Vzz_axis": "along c"}}, "mean_isomer_shift_mm_per_s": 0.03}, "structure": {"cell": {"a": 3.859, "c": 7.821}, "sites": [["Nb", "2a", 0, 0, 0], ["Ru", "2b", 0, 0, 0.5], ["Ru", "4d", 0, 0.5, 0.25]], "relaxed_in": "r²SCAN", "starting_structure": "a calculated one from the Alexandria database"}, "ground_state": {"method": "r²SCAN", "program": "dft", "energy_above_hull_meV_per_atom": 107, "magnetic_order": "none"}, "notes_on_the_results": {"notes": ["By Löwdin's projections, Ru1's d orbitals hold 7.24 electrons, and dxy + dx²−y² − (dxz + dyz)/2 − dz² is +0.06, with z along the axis of Vzz; Ru2's d orbitals hold 7.25 electrons, and dxy + dx²−y² − (dxz + dyz)/2 − dz² is −0.07, with z along the axis of Vzz. These counts move charge from anions to cations, so they compare only between sites with like neighbours, and to about 0.03 electron. A positive imbalance makes Vzz more positive, but uneven p orbitals, which aren't counted, often outweigh it.", "The remaining notes are on the crystal's structure and ground state.", "Another structure of this formula, one from our own calculations in space group C2/m, lies 101 meV per atom below the crystal."]}, "run_times": {"this_property": ["r²SCAN single point with electric field gradients (4 atoms, 18,000 k-points): 22 s on 16 vCPUs (Intel Xeon).", "r²SCAN single point with electric field gradients (4 atoms, 6,615 k-points): 48 s on 4 vCPUs (Intel Xeon).", "r²SCAN single point (4 atoms, 3,456 k-points): 41 s on 4 vCPUs (Intel Xeon).", "Together these used 12 vCPU-minutes."]}}